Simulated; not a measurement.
{"property": "capture of carriers at a defect's level", "host": "wurtzite AlN", "formula": "AlN", "space_group": "P6_3mc", "defect": "O on a site of N next to a vacancy of N", "symbol": "O_N–v_N", "level": "(-1/-2)", "series": ["Capture at the levels of O_N–v_N in wurtzite AlN", "Capture at the (-1/-2) level of O_N in wurtzite AlN, alone and with a neighbouring defect", "Capture at the (-1/-2) level of v_N in wurtzite AlN, alone and with a neighbouring defect"], "method": "Every value is calculated by DFT, and not measured, in our plane-wave PAW DFT code. Each is under its method's name: the screened hybrid HSE06; DD-r²SCAN, which is r²SCAN with a share of 1/ε∞ = 0.236 of unscreened exact exchange; the middle-range hybrid HISS; or plain r²SCAN, whose gap is too narrow. The cell has 160 sites, on r²SCAN's lattice, with one mean-value k-point and smooth cutoffs centred on 510 eV (HSE06 and HISS) and 540 eV (DD-r²SCAN and r²SCAN). Each charge's start came from a search of many sites, shapes and spins in r²SCAN and HSE06, on an earlier build. HSE06 relaxed those starts. To find two states that a downhill path joins, one charge's structure is then given the other charge and relaxed. Each method relaxed both states at those spins, and followed each along the line through the minima, with closed shells kept unpolarised. Lower electronic states were searched for at both minima's structures, and not at the other points. The points take a looser SCF tolerance than the default, which moved a test's energy by under 0.2 meV. Where the carrier leaves its orbital on the defect, the difference of the two curves is extended as a straight line. Levels have Kumagai and Oba's correction (Phys. Rev. B 89, 195205), and count from that method's own band edges. The ions beyond the cell are added, as a second vibration that a point charge displaces, to the relaxation energies, Huang–Rhys factors, light, barriers and cross-sections. Cross-sections follow Alkauskas, Yan and Van de Walle (Phys. Rev. B 90, 075202), on each method's anharmonic curves. All take HSE06's electron–phonon coupling with the bands within 26 meV of the edge, uncorrected for the cell's charge, and a point charge's Sommerfeld factor at HSE06's harmonic mean mass. That analysis is by our own code. There is no spin–orbit coupling, dispersion term, vibrational entropy or narrowing of the gap by vibrations.", "lab_check": {"result": "This kind missed most of the marks that were set before it was compared with measurements. Only its levels passed. The figures are HSE06's, mostly for Si, Ge and GaN, and no gate oxide or silicon nitride was checked.", "levels": "Passed in HSE06 and DD-r²SCAN, and missed in the other two. 55 of 57 were found, and missed by 0.13 eV on average (10% of the gap), and by up to 0.67. DD-r²SCAN's missed by 0.13, HISS's by 0.18 and r²SCAN's by 0.28. Differences within a host missed by 0.14 eV, which is 90% of their mean size, though those over 0.2 eV had the right sign in 93% of pairs. The only three in oxides (Ga₂O₃ and ZnO) were all about 0.4 eV too shallow (34 to 71% of their depth). HSE06's gaps of GaN and AlN are 8% too narrow, and the other hybrids' 5 to 16% too wide. Oxides' gaps may be further off.", "relaxation_energies": "Missed. 20 were too large by 0.17 eV on average (53% of the measured mean), as an offset and not a factor, and the other hybrids' were larger still. In GaN about 0.07 eV of that comes from how the measured ones are defined. Changes within a host were good to 28%, and those over 0.1 eV had the right sign in 96% of pairs. Ten phonon energies were 37% too low, largely as they leave out the ions beyond the cell.", "light": "Missed. All 16 energies were too low, by 0.45 eV on average (17%; DD-r²SCAN's missed by 12% and HISS's by 11%) and by up to 1.3 in ZnO, though changes over 0.2 eV within a host all had the right sign. Ten widths in GaN were within 11% on average, but their order was unreliable.", "cross_sections": "Missed badly. 30 of 44 got a value. The 16 that release under three times their relaxation energy were off by a median factor of 10, and by up to 10⁵. The other 14 were off by a median factor of about 6,000, and by up to 10¹⁰ or more, nearly all too low, as were all 7 at attractive centres.", "barriers": "Missed. The cross-sections' own had a value for only 11, which missed by 0.02 eV on average, or as much as their size. Of the 16 classical barriers on the curves, 8 were under 0.1 eV, and the rest were 0.12 to 2.3 eV. So a high barrier or a small cross-section here doesn't show that the real capture is slow."}, "known_error": "A random sample, of 69 levels of 25 defects, was repeated in HSE06 in a cell about twice as large, at one k-point. In gaps over 2 eV the levels moved by 0.3% of the gap on average, the relaxation energies by 1.5% of their mean and the barriers by 5% of theirs. In narrower gaps those were 1.3%, 7% and 27%, the last mostly in a few cases. Cross-sections typically moved under twofold, but at worst by over 10⁵ (in Ge). By the later, fuller set of those repeats, about one in nine distances between the minima, and one in seven Huang–Rhys factors, moved by 10% or more. Searching 26 crossings in all coordinates changed their barriers by about 20% of their mean, and lowered 5 by over 0.1 eV. In a small cell, VASP's HSE06 repeated 172 sums of the two relaxation energies to 0.3% of their mean in the wider gaps, and to 0.5% in the narrower. In one more it ended in another electronic state, and was 55% higher. A barrier that rests on an extended curve is rough. Searching 61 defects again, with three times the random moves, found a lower state at 7 of their 183 stable charges (4%).", "definitions": "Q is the mass-weighted distance along the straight line from the higher charge's minimum (x = 0) to the lower's (x = 1). A charge's relaxation energy is its energy at the other's structure above its own minimum. Its phonon energy is from the cell's curvature along Q about that minimum, and its Huang–Rhys factor counts the phonons in its relaxation. A barrier on the curves is the least classical energy at which the two states meet, with the carrier at its band's edge. Tunnelling or a crossing off the line can make a real activation energy far lower, and a repulsive centre's field adds to it. Marcus's is (released − λ)²/4λ, for the mean relaxation energy λ, where the two are within twofold. A capture is inverted if it releases more than the final charge's relaxation energy. Light's energies are vertical ones, between the level and that band's edge. They're given where they lie in the gap and both charges keep the carrier on the defect, and don't show that it glows. A width is at half height, for a Gaussian. It takes one vibration along the line for all those in the cell, and so is narrower than they would give wherever soft and stiff ones both take part. A cross-section is for direct capture by many phonons alone, into one final structure, and is the coefficient over √(3kT/m), with the density-of-states mass. It leaves out capture through excited or hydrogen-like states, other vibrations, Auger capture and light, so a real one can be far larger. The carrier is taken to be in its band, though many oxides trap holes by themselves. A host's atom between the sites, with an empty site beside it, has sometimes just swung aside by about 1 Å, with its bonds whole. A small v is a vacancy.", "notes_with_values_in_HSE06_unless_they_name_another_method": ["Some of these results are doubtful; see the notes after them."], "band_gap_eV": {"HSE06": 5.59, "DD-r²SCAN": 6.65, "HISS": 6.62, "r²SCAN": 4.91}, "level_above_valence_band_eV": {"HSE06": 5.15, "DD-r²SCAN": 5.82, "HISS": 5.77, "r²SCAN": 4.66}, "distance_between_the_minima_u½Å": {"HSE06": 1.21, "DD-r²SCAN": 1.25, "HISS": 1.26, "r²SCAN": 1.22}, "longest_move_of_an_atom_Å": {"HSE06": 0.08, "DD-r²SCAN": 0.09, "HISS": 0.09, "r²SCAN": 0.08}, "part_of_each_relaxation_energy_from_ions_beyond_the_cell_eV": 0.2, "states": [{"charge": -1, "net_spin_μB": 1, "structure_in_HSE06": "One O lies 0.33 Å from a 4-fold site of N, with 3 Al at 1.81 to 1.89 Å. A 4-fold site of N is empty, 3.38 Å from the O.", "relaxation_energy_eV": {"HSE06": 0.7, "DD-r²SCAN": 0.75, "HISS": 0.77, "r²SCAN": 0.7}, "phonon_energy_meV": {"HSE06": 53, "DD-r²SCAN": 54, "HISS": 54, "r²SCAN": 52}, "Huang_Rhys_factor": {"HSE06": 11.0, "DD-r²SCAN": 12.0, "HISS": 12.0, "r²SCAN": 11.0}}, {"charge": -2, "net_spin_μB": 0, "structure_in_HSE06": "One O lies 0.38 Å from a 4-fold site of N, with 3 Al at 1.80 to 1.90 Å. A 4-fold site of N is empty, 3.43 Å from the O. Of the host's other atoms, these have drawn together: Al–Al from 3.11 to 2.55 Å, Al–Al from 3.07 to 2.54 Å and Al–Al from 3.11 to 2.55 Å.", "relaxation_energy_eV": {"HSE06": 0.68, "DD-r²SCAN": 0.73, "HISS": 0.75, "r²SCAN": 0.67}, "phonon_energy_meV": {"HSE06": 53, "DD-r²SCAN": 54, "HISS": 55, "r²SCAN": 53}, "Huang_Rhys_factor": {"HSE06": 11.0, "DD-r²SCAN": 12.0, "HISS": 12.0, "r²SCAN": 11.0}}], "electron_capture": {"reaction": "O_N–v_N(-1) + e⁻ → O_N–v_N(-2)", "centre": "repulsive", "energy_released_eV": {"HSE06": 0.45, "DD-r²SCAN": 0.83, "HISS": 0.85, "r²SCAN": 0.24}, "barrier_on_the_curves_eV": {"HSE06": 0.02, "DD-r²SCAN": 0.0, "HISS": 0.0, "r²SCAN": 0.07}, "Marcus's_barrier_eV": {"HSE06": 0.02, "DD-r²SCAN": 0.0, "HISS": 0.0, "r²SCAN": 0.07}, "emitted_light_eV": {"DD-r²SCAN": 0.1, "HISS": 0.1}, "absorbed_light_that_frees_the_carrier_eV": {"HSE06": 1.15, "DD-r²SCAN": 1.58, "HISS": 1.61, "r²SCAN": 0.94}, "doubts_on_the_cross_section": "The coupling along the line is very weak, as it is where symmetry forbids it, so other vibrations, or a band just past the edge, may carry the capture.", "direct_multiphonon_cross_section_at_300_K_cm²": {"HSE06": 1.8e-20, "DD-r²SCAN": 3.7e-20, "HISS": 3.6e-20, "r²SCAN": 3e-21}, "its_range_among_the_hybrids_in_decades": 0.3, "in_HSE06": {"coupling_eV_per_u½Å": 0.0016, "coupling_taken_at": "O_N–v_N(-2)", "Sommerfeld_factor_at_300_K": 0.0077, "coefficient_at_300_K_cm³_per_s": 3.8e-13, "cross_section_cm²": {"150 K": 4.5e-21, "450 K": 3.2e-20}, "its_activation_energy_near_300_K_eV": 0.04}}, "hole_capture": {"reaction": "O_N–v_N(-2) + h⁺ → O_N–v_N(-1)", "centre": "attractive", "energy_released_eV": {"HSE06": 5.15, "DD-r²SCAN": 5.82, "HISS": 5.77, "r²SCAN": 4.66}, "barrier_on_the_curves_eV": {"HSE06": "over 2.5", "DD-r²SCAN": "over 2.5", "HISS": "over 2.5", "r²SCAN": "over 2.5"}, "Marcus's_barrier_eV": {"HSE06": "over 2.5", "DD-r²SCAN": "over 2.5", "HISS": "over 2.5", "r²SCAN": "over 2.5"}, "emitted_light_eV": {"HSE06": 4.45, "DD-r²SCAN": 5.07, "HISS": 5.0, "r²SCAN": 3.97}, "its_width_at_0_K_eV": {"HSE06": 0.53, "DD-r²SCAN": 0.54, "HISS": 0.55, "r²SCAN": 0.52}, "absorbed_light_that_frees_the_carrier_eV": {"DD-r²SCAN": 6.55, "HISS": 6.52}, "doubts_on_the_cross_section": "In HSE06 the capture releases over three times its relaxation energy, where one vibration gives far too little, and other routes usually take over. An attractive centre often captures much faster through its hydrogen-like states.", "direct_multiphonon_cross_section_at_300_K_cm²": {"HSE06": "under 1e-24", "DD-r²SCAN": "under 1e-24", "HISS": "under 1e-24", "r²SCAN": "under 1e-24"}, "in_HSE06": {"coupling_eV_per_u½Å": 0.0018, "coupling_taken_at": "O_N–v_N(-1)", "Sommerfeld_factor_at_300_K": 32.0}}, "agreement_between_methods": {"the_level_lies": {"in the gap's upper half": "HSE06, DD-r²SCAN, HISS and r²SCAN"}, "the_lower_barrier_on_the_curves_is": {"the electron's": "HSE06, DD-r²SCAN, HISS and r²SCAN"}, "the_electron's_capture_is": {"not inverted": "HSE06 and r²SCAN", "inverted": "DD-r²SCAN and HISS"}, "the_hole's_capture_is": {"inverted": "HSE06, DD-r²SCAN, HISS and r²SCAN"}, "range_of_λ_among_the_hybrids_as_percent_of_its_mean": 9}, "atoms_in_HSE06": {"orbital_that_takes_the_carrier": "By Löwdin's projections at x = 0.5 and one k-point, which can make like atoms differ, it has 20% on Al1 (mostly p), 19% on Al4 (mostly p) and 18% on Al5 (mostly p), and 4% on the half of the atoms that is furthest from the defect.", "bonds_and_near_distances_that_change_most_Å_from_-1_to_-2": ["Al4–Al1 2.649 → 2.550", "Al7–Al5 3.119 → 3.024", "Al1–Al5 2.641 → 2.549", "Al1–N3 2.016 → 2.106", "Al4–Al7 3.111 → 3.022", "Al1–N2 2.011 → 2.094", "Al7–Al1 2.609 → 2.536", "Al4–Al5 3.095 → 3.164", "Al6–N1 2.010 → 2.077"], "shortest_distances_between_a_vacancy's_neighbours_Å": ["Al–Al 2.61 → 2.54 (3.07 in the perfect crystal)", "Al–Al 2.64 → 2.55 (3.11 in the perfect crystal)", "Al–Al 2.65 → 2.55 (3.11 in the perfect crystal)", "Al–Al 3.11 → 3.02 (3.07 in the perfect crystal)", "Al–Al 3.12 → 3.02 (3.07 in the perfect crystal)", "Al–Al 3.09 → 3.16 (3.11 in the perfect crystal)"], "columns": "atom | place at x = 0, in Å from the defect's middle | move to x = 1, in Å | moments at x = 0 and 1, in μB | Bader charges likewise", "nearest_atoms": ["O1 | 0.82 -0.47 1.40 | 0.02 -0.01 0.04 | 0.01 0.00 | -1.80 -1.80", "Al1 | 0.35 -0.20 -1.08 | -0.07 0.04 0.02 | 0.20 0.00 | 1.32 1.70", "Al2 | 2.32 0.49 1.73 | 0.00 0.00 0.00 | 0.00 0.00 | 2.50 2.50", "Al3 | 0.74 -2.26 1.73 | 0.00 0.00 0.00 | 0.00 0.00 | 2.50 2.50", "Al4 | -2.26 -0.48 -0.76 | 0.04 -0.06 -0.03 | 0.16 0.00 | 1.83 1.27", "Al5 | -0.71 2.20 -0.75 | 0.07 0.00 -0.04 | 0.16 0.00 | 1.81 1.27", "Al6 | -0.81 0.47 1.52 | 0.01 -0.01 -0.08 | 0.01 0.00 | 2.46 2.44", "Al7 | -0.79 0.46 -3.33 | -0.02 0.01 0.07 | 0.05 0.00 | 1.24 1.28", "N1 | -0.81 0.47 3.53 | 0.00 0.00 -0.01 | 0.00 0.00 | -2.47 -2.47", "N2 | 0.71 -2.15 -1.41 | 0.03 -0.03 0.00 | 0.04 0.00 | -2.49 -2.49", "N3 | 2.23 0.46 -1.41 | 0.04 -0.01 0.00 | 0.04 0.00 | -2.48 -2.49", "N4 | -2.41 -2.27 -1.40 | -0.04 -0.07 -0.01 | 0.05 0.00 | -2.50 -2.52", "N5 | 0.76 3.22 -1.40 | 0.04 0.07 -0.01 | 0.05 0.00 | -2.50 -2.52"]}, "curves_in_HSE06": {"columns": "x | Q in u½Å | the cell's energy in eV above its own minimum, of O_N–v_N(-1) | of O_N–v_N(-2). Brackets mark a point that the curve leaves out, as one charge's electrons are changing their state there or before it, and a dash one that wasn't obtained.", "points": ["-2.40 | -2.91 | (2.284) | –", "-1.73 | -2.10 | 1.386 | (2.923)", "-1.12 | -1.35 | 0.592 | 1.958", "-0.53 | -0.64 | 0.137 | 1.080", "0.00 | 0.00 | 0.000 | 0.476", "0.25 | 0.30 | 0.031 | 0.271", "0.50 | 0.61 | 0.124 | 0.122", "0.75 | 0.91 | 0.281 | 0.031", "1.00 | 1.21 | 0.501 | 0.000", "1.54 | 1.86 | 1.187 | 0.145", "2.09 | 2.53 | 2.200 | 0.606", "2.64 | 3.20 | 3.537 | 1.404", "3.22 | 3.91 | 5.254 | 2.603"]}, "host_crystal": {"primitive_cell_Å": ["3.1071 0.0000 0.0000", "-1.5536 2.6908 0.0000", "0.0000 0.0000 4.9789"], "supercell_matrix": [[-4, 0, 0], [1, -2, 2], [2, 5, 0]], "nearest_image_Å": 12.4, "means_over_directions_in_r²SCAN": {"optical_permittivity": 4.24, "static_permittivity": 8.23, "mean_longitudinal_optical_phonon_meV": 113}, "masses_of_one_band_and_valley_in_HSE06": {"electron": {"density_of_states": 0.3, "harmonic_mean": 0.3}, "hole": {"density_of_states": 1.6, "harmonic_mean": 0.64}}}, "notes_on_the_results": {"notes_with_values_in_HSE06_unless_they_name_another_method": ["At the other charge's structure O_N–v_N(-2) has a lower electronic state than the one whose values are given: by 0.06 eV in DD-r²SCAN (net spin 0 μB)."]}, "run_times": ["HSE06 relaxation and search for lower electronic states in our DFT code, 3 runs (159 atoms): 19 to 29 s each on one H100.", "HSE06 in our DFT code: both charges' relaxations, the points of both curves, and the searches for lower electronic states (159 atoms): 140 s on one H100.", "HSE06 relaxation of the perfect supercell, and band edges in the primitive cell, in our DFT code (160 atoms): 10 s on one H200.", "HSE06 electron–phonon couplings with the band edges in our DFT code (159 atoms): 87 s on one H100.", "DD-r²SCAN in our DFT code: both charges' relaxations, the points of both curves, and the searches for lower electronic states (159 atoms): 237 s on one H100.", "DD-r²SCAN relaxation of the perfect supercell, and band edges in the primitive cell, in our DFT code (160 atoms): 15 s on one H200.", "HISS in our DFT code: both charges' relaxations, the points of both curves, and the searches for lower electronic states (159 atoms): 232 s on one H100.", "HISS relaxation of the perfect supercell, and band edges in the primitive cell, in our DFT code (160 atoms): 26 s on one H200.", "r²SCAN in our DFT code: both charges' relaxations, the points of both curves, and the searches for lower electronic states (159 atoms): 1,057 s on 32 vCPUs (AMD EPYC 9755).", "r²SCAN relaxation of the perfect supercell, and band edges in the primitive cell, in our DFT code (160 atoms): 20 s on one H200."]}